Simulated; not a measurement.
{"formula": "Ca2TiTaO6", "space_group": "C2/m", "property": "electronic permittivity and Born charges", "method": {"name": "HSE06 perturbation theory, with the ions held, on the structure from r²SCAN+U (U = 1.4 eV on Ti), in its magnetic order and averaged over that order's domains", "program": "dft", "known_error": "In our tests of HSE06 on 15 magnetic insulators, beside four in which it gave no value or didn't finish, the electronic permittivity was typically 6% from the measured one, and no crystal's mean error was much over 10%, except in two compounds of Eu, whose values were 20 and 51% too high."}, "notes": ["The indices and the reflectance, at normal incidence, hold well below the gap and above the vibrations, and the polarisability is by Clausius and Mossotti's relation. A single permittivity is a mean over directions, and the single index and the reflectance follow from the mean electronic permittivity. The principal indices are listed lowest first, and the birefringence is their spread.", "Tensors have x along a and y in the plane of a and b, and a Born tensor is that of the atom at its site's listed position, with a row for each direction of the field. An element's sites are numbered in the structure's order.", "The structure's stability wasn't tested in HSE06.", "The values leave out spin–orbit coupling.", "The remaining notes are on the crystal's structure and ground state.", "r²SCAN+U can choose the wrong magnetic order, or give one to a crystal that really has none.", "A U can give moments to a compound with one d electron that really has none, as it does the metal SrVO₃, and VO₂, whose ions really pair."], "caution": "Some of these results are doubtful; see the notes after them.", "structure": {"cell": {"a": 9.51, "b": 5.59, "c": 5.57, "beta": 126.03}, "sites": [["Ca", "4i", 0.25, 0, 0.7695], ["Ti", "2a", 0, 0, 0], ["Ta", "2d", 0, 0.5, 0.5], ["O", "4i", 0.2504, 0, 0.3496], ["O", "8j", 0.0551, 0.2539, 0.7984]], "relaxed_in": "r²SCAN+U (U = 1.4 eV on Ti)", "starting_structure": "a calculated one from the Alexandria database"}, "values": {"electronic_permittivity": 4.53, "refractive_index": 2.13, "principal_refractive_indices": [2.073, 2.156, 2.158], "birefringence": 0.085, "reflectance_below_the_gap": 0.13, "electronic_polarisability_Å3_per_formula_unit": 15.5, "electronic_permittivity_tensor": [[4.38, 0, -0.15], [0, 4.66, 0], [-0.15, 0, 4.57]], "born_charges_e": [{"site": "Ca", "mean": 2.47, "tensor": [[2.42, 0, -0.12], [0, 2.49, 0], [-0.04, 0, 2.5]]}, {"site": "Ti", "mean": 4.1, "tensor": [[4.32, 0, 1.2], [0, 3.59, 0], [0.27, 0, 4.39]]}, {"site": "Ta", "mean": 6.95, "tensor": [[6.66, 0, -0.51], [0, 6.98, 0], [0.69, 0, 7.21]]}, {"site": "O1", "mean": -2.76, "tensor": [[-3.91, 0, -1.2], [0, -1.64, 0], [-1.17, 0, -2.73]]}, {"site": "O2", "mean": -2.62, "tensor": [[-2.0, -0.67, 0.49], [-0.59, -3.07, 1.21], [0.36, 1.13, -2.78]]}]}, "ground_state": {"method": "r²SCAN+U", "program": "dft", "energy_above_hull_meV_per_atom": 8, "magnetic_order": "antiferromagnetic"}, "notes_on_the_results": {"notes": ["Where the gap without exact exchange is narrow or closed, as it is here, HSE06's electronic permittivity can be far off.", "The remaining notes are on the crystal's structure and ground state.", "The crystal lies 8 meV per atom above another structure of this formula, one from the Materials Project in space group P2_1/m."]}, "run_times": {"this_property": ["HSE06 single point (20 atoms, 36 k-points, spin-polarised): 18 min on 16 vCPUs (Intel Xeon).", "HSE06 DFPT permittivity and Born charges with their ground state (20 atoms, 36 k-points, further k-points of its own for the field's response, spin-polarised): 24 min on 32 vCPUs (Intel Xeon).", "Together these used 18 vCPU-hours."]}}